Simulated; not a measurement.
{"formula": "CdZnTe2", "space_group": "P-4m2", "property": "barrier to an ion's migration", "of": {"ion": "Zn", "charge": 2, "mechanism": "vacancy", "path": "the easiest"}, "method": {"name": "HSE06 in a supercell, on paths from nudged elastic bands in the learned potential PET-MAD", "program": "The DFT code, with UPET 0.3.1 and ASE 3.30 for the paths", "known_error": "In our tests on 21 barriers of charged defects in insulators, nearly all of them vacancies, HSE06 missed the measured one by 0.16 eV on average and was too low in 17, where r²SCAN missed by 0.13 eV."}, "notes": ["The barrier is the least energy, above the lowest form of one isolated vacancy, at which the hops that were found join into an endless path. The energy to make the vacancy, its binding to other defects, and zero-point motion are left out.", "The potential's own values and the size corrections come from structures that the learned potential PET-MAD relaxed and DFT didn't. The potential was trained on r²SCAN, and has no notion of charge.", "Each energy has its own size correction, for the strain between the defect and its periodic copies, which the potential finds in a cell of 256 atoms.", "HSE06 samples the supercell's whole zone with one special k-point.", "The search follows a limited number of forms and hops, and can miss a lower path.", "Fixed settings of the search for hops, unless a run says otherwise: BFGS relaxes the defect's forms to 0.015 eV/Å or for 150 steps, whichever comes first. A band starts with 5 to 9 images between its ends, and has springs of 1 eV/Å² and the improved tangent. FIRE moves it to 0.3 eV/Å or for 25 steps, and then, with its top image climbing and looser limits for the others, to 0.04 eV/Å or for 80 steps. A band that passes a resting place is split there. A top image that hasn't settled is then moved on its own, by BFGS. A hop is given up if its ends relax to other places, if over 0.12 eV/Å is left on its top image, or if an atom jumps over 2.2 Å between images. In a larger cell BFGS relaxes each form and saddle to 0.01 eV/Å or for 110 steps, with a saddle kept from moving along its band. Any band still running 120 minutes into the search is stopped, and so is any relaxation at 180 minutes.", "Fixed settings of DFT's correction of a hop: it takes up to 10 quasi-Newton steps, which start from the potential's force constants and move no atom over 0.2 Å. They end once the next is predicted to change the energy by under 0.02 eV, or 0.06 after the last that is allowed, and that change is added. A saddle whose first forces reach 0.15 eV/Å (rms) is also tested by a step off it, if any step is left. HSE06 takes its own such steps after the semilocal functional's, from that one's geometry and force constants wherever it has settled the cell.", "The values leave out spin–orbit coupling.", "The remaining notes are on the crystal's structure and ground state.", "The gap in r²SCAN+rVV10 is typically 20 to 30% too narrow, by our tests.", "With spin–orbit coupling a gap in r²SCAN+rVV10 is usually too narrow, so it needn't be nearer the real one than the gap without."], "values": {"barrier_eV": 1.34, "path_crosses_the_crystal": "in the ab plane", "hops_calculated_in_DFT": [{"between": "two Zn sites", "length_Å": 4.44, "direction": "along a", "saddle_above_the_lowest_form_eV": 1.34}, {"between": "two Zn sites", "length_Å": 6.27, "direction": "along ⟨110⟩", "saddle_above_the_lowest_form_eV": 1.4}], "neighbours_of_the_moving_ion": {"at_the_limiting_saddle": "3 Te at 2.50 to 2.92 Å, 1 more Te at 3.27 Å and 1 Cd at 3.33 Å", "nearest_other_atom_there": "Te at 3.76 Å", "nearest_Te_there_had_they_not_moved": "2.17 to 3.15 Å", "nearest_Te_when_it_is_on_its_lattice_site": "4 at 2.65 Å"}, "size_correction_in_the_barrier_eV": -0.04, "by_the_learned_potential_alone": {"barrier_eV": 1.36, "energies_along_the_limiting_hop_without_size_correction_eV": [0.0, 0.13, 0.49, 1.11, 1.4, 1.33, 1.28, 1.09, 0.62, 0.19, 0.0], "limiting_hop_bows_by_Å": 1.0}}, "structure": {"cell": {"a": 4.436, "c": 6.346}, "sites": [["Cd", "1a", 0, 0, 0], ["Zn", "1c", 0.5, 0.5, 0.5], ["Te", "2g", 0, 0.5, 0.2705]], "relaxed_in": "r²SCAN+rVV10", "starting_structure": "an ordered model of a disordered alloy, made by putting other elements into a structure from the Materials Project or the Crystallography Open Database and relaxing it with the learned potential PET-OMat"}, "ground_state": {"method": "r²SCAN+rVV10", "program": "dft", "energy_above_hull_meV_per_atom": 12, "magnetic_order": "none"}, "notes_on_the_results": {"notes": ["The supercell has 64 atoms and repeats every 12.7 Å, with the crystal's lattice held. The vacancy is made by removing Zn²⁺, against a uniform background charge, so no polaron goes with it. The lattice is r²SCAN+rVV10's, and HSE06's own could give another barrier. Nothing is added to HSE06 for the dispersion forces that the ground state's method has. The potential has no notion of charge, so its own energies may be those of another charge.", "For comparison, r²SCAN+rVV10 by the DFT code puts the limiting saddle 1.31 eV above the same form of the vacancy, with the same correction for the cell's size, where HSE06 has 1.34. The semilocal functional's forces were already small for the vacancy, which it left as the potential had relaxed it.", "On the vacancy as the potential had relaxed it, HSE06 found forces of 0.09 eV/Å (rms), and took 1 step, which moved atoms by up to 0.03 Å. On the saddle as r²SCAN+rVV10 had relaxed it, HSE06 found forces of 0.05 eV/Å (rms), so small that the gain from relaxing was only estimated.", "HSE06's barrier was sought only for the easiest path. In the semilocal functional, the easiest path takes 1.30 eV, and joining hops into one network in all three directions takes 1.64 eV, by a calculation that rests partly on structures which only the potential relaxed. The 1.64 eV is by Zn's own sites alone, and a path by way of Cd's is probably lower.", "In the supercell the potential has 1.40 eV for the saddle that limits its own easiest path, and on the same structures, with no atom moved, a second potential, PET-OMat, has 1.27 eV.", "The remaining notes are on the crystal's structure and ground state.", "Another structure of this formula, one from the Materials Project in space group I-42d, lies 8 meV per atom below the crystal."]}, "run_times": {"this_property": ["HSE06 single point (4 atoms, 75 k-points): 10 s on 16 vCPUs (AMD EPYC).", "HSE06 single point, 5 runs (63 atoms, 1 k-point, charged cell): 66 to 84 s each on 32 vCPUs (AMD EPYC), summing to 6.1 min.", "The learned potential PET-MAD, relaxations and nudged elastic bands for a vacancy's hops (63 atoms, at least 5 paths, minima and saddles relaxed again with 255 atoms): 16 min on 16 vCPUs (AMD EPYC).", "The learned potential PET-MAD, finite-difference Hessian to precondition DFT's steps, 3 runs (63 atoms): 49 to 57 s each on 4 vCPUs (AMD EPYC), summing to 2.7 min.", "r²SCAN+rVV10 single point, 4 runs (63 atoms, 1 k-point, charged cell): 17 to 20 s each on 16 vCPUs (AMD EPYC), summing to 75 s.", "Together these used 8.0 vCPU-hours."]}}